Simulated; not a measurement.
{"formula": "BaEuH2I2", "space_group": "P4mm", "property": "magnetic ground state among collinear orders", "method": {"name": "r²SCAN+rVV10", "program": "dft", "known_error": "On compounds whose moments are Eu's in our tests, it told rightly whether a magnet has a net moment or is an antiferromagnet in 40 of 65, gave a net moment to 25 of the 51 antiferromagnets, and gave moments to all 6 that have no magnetic order. Its competing phases and elements may have used any of our builds. Put on one zero, their energies agreed within 0.13 meV per atom in nine of ten, but about one magnetic run in fifty ended in another state."}, "notes": ["The moments are spins alone, and a site's is that within a sphere whose radius is about 0.4 of its atom's shortest bond.", "The values with spin–orbit coupling rest on a further run, with no atom moved and the spins started along c. All the others leave it out.", "r²SCAN can make the volume of a compound of divalent Eu 5% too small.", "r²SCAN puts europium's filled 4f states too high, so the real gap may be much wider than r²SCAN's.", "With spin–orbit coupling a gap in r²SCAN+rVV10 is usually too narrow, so it needn't be nearer the real one than the gap without."], "caution": "Some of these results are doubtful; see the notes after them.", "values": {"magnetic_order": "antiferromagnetic", "kind_of_order_is_decided_in_this_method": true, "net_moment_μB_per_formula_unit": 0.0, "site_moments_μB": {"Eu": [6.79, -6.79]}, "with_spin_orbit": {"sizes_of_spin_moments_μB": {"Eu": 6.76}}, "without_it_on_the_same_k_points": {"sizes_of_spin_moments_μB": {"Eu": 6.79}}, "list_of_orders": [{"order": "the ground state's order (spins opposed in all of the Eu–Eu pairs at 4.50 Å, none at 6.36 Å and none at 7.76 Å)", "energy_meV_per_magnetic_atom": -1.9}, {"order": "spins opposed in all of the Eu–Eu pairs at 4.50 Å, none at 6.36 Å and all at 7.76 Å", "energy_meV_per_magnetic_atom": -1.3}, {"order": "spins opposed in half of the Eu–Eu pairs at 4.50 Å, all at 6.36 Å and none at 7.76 Å", "energy_meV_per_magnetic_atom": -0.7}, {"order": "spins opposed in half of the Eu–Eu pairs at 4.50 Å, all at 6.36 Å and all at 7.76 Å", "energy_meV_per_magnetic_atom": -0.2}, {"order": "parallel spins", "energy_meV_per_magnetic_atom": 0}]}, "structure": {"cell": {"a": 4.499, "c": 7.762}, "sites": [["Ba", "1a", 0, 0, 0], ["Eu", "1b", 0.5, 0.5, 0.3369], ["H", "2c", 0.5, 0, 0.1801], ["I", "1a", 0, 0, 0.5006], ["I", "1b", 0.5, 0.5, 0.8156]], "relaxed_in": "r²SCAN+rVV10", "starting_structure": "a calculated one from the Open Quantum Materials Database"}, "ground_state": {"method": "r²SCAN+rVV10", "program": "dft", "energy_above_hull_meV_per_atom": 29}, "notes_on_the_results": {"notes": ["By their coarse meshes of k-points, the list's energies can be several meV off.", "The crystal's strongest bonds, judged by their lengths, formed layers before its relaxation, and now form a three-dimensional network.", "Spins are opposed in all of the Eu–Eu pairs at 4.50 Å and in none at 6.36 Å. The spins form alternating (110) layers, 3.2 Å apart. The pairs that I bridges at over 140° are Eu–I–Eu at 7.76 Å (180°), all parallel.", "This is the lowest state found from ten collinear starts. The list's distances and energies, per Eu, are from rougher runs with fewer k-points, on the structure relaxed from parallel spins. With the full k-points, and relaxed only where that promised a gain, this state lies 1.9 meV per Eu below parallel spins. Relaxing this order promised next to no gain, so its structure is the one to which the parallel start relaxed. The list leaves out further states, from +0.7 up."]}}